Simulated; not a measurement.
{"formula": "MgAu3Zn3", "space_group": "R-3", "property": "plasma frequency and Fermi velocity", "method": {"name": "r²SCAN", "program": "The DFT code and BoltzTraP2 26.3.1", "known_error": "In our tests on 28 metals, its plasma frequencies missed the measured ones by 13% in the median and were mostly too high, most of all in the magnets Fe and FeSn, at 1.7 and 2.6 times the measured."}, "notes": ["BoltzTraP2 interpolated the bands from 9346 irreducible k-points. The sums over the Fermi surface are at 300 K, without spin–orbit coupling. The plasma frequency is Drude's, unscreened. All electrons are taken to have one mean free path λ, which isn't calculated. Correlations that make electrons heavier are left out."], "structure": {"cell": {"a": 6.819, "c": 17.959}, "sites": [["Mg", "6c", 0, 0, 0.1637], ["Au", "18f", 0.0083, 0.2588, 0.5637], ["Zn", "18f", 0.0221, 0.413, 0.3754]], "relaxed_in": "r²SCAN", "starting_structure": "a calculated one from the Alexandria database"}, "values": {"plasma_frequency_eV": 5.28, "rms_fermi_velocity_1e5_m_per_s": 8.26, "resistivity_times_mean_free_path_1e-16_ohm_m2": 15.5, "lowest_plasma_frequency_eV": 5.04, "highest_plasma_frequency_eV": 5.39, "resistivity_times_mean_free_path_along_best_axis_1e-16_ohm_m2": 15.0, "resistivity_times_mean_free_path_along_worst_axis_1e-16_ohm_m2": 16.7}, "ground_state": {"method": "r²SCAN", "program": "dft", "energy_above_hull_meV_per_atom": 22, "magnetic_order": "none"}, "notes_on_the_results": {"notes": ["The plasma frequency is 5.39 eV in the ab plane and 5.04 along c, with a root mean square of 5.28. On their own k-mesh, these sums have 0.27 states per eV and atom at the Fermi level.", "The resistivity times λ is 15.0 × 10⁻¹⁶ Ω m² in the ab plane and 16.7 along c, with a harmonic mean of 15.5."]}, "run_times": {"this_property": ["r²SCAN single point with band energies, 23 runs (14 atoms, 6×6×6 k-mesh): from 9 s (bands at 172 k-points) to 93 s (bands at 1,038 k-points) on 16 vCPUs, summing to 16 min.", "BoltzTraP2, band interpolation and Boltzmann transport, 4 runs (14 atoms): from 7 s (5 bands, 60 irreducible k-points) to 18 s (6 bands, 1,150 irreducible k-points) on 4 vCPUs (Intel Xeon), summing to 53 s.", "BoltzTraP2, band interpolation and Boltzmann transport, 2 runs (14 atoms, 6 bands): 34 s (3,290 irreducible k-points) and 4.4 min (9,346 irreducible k-points) on 32 vCPUs (AMD EPYC).", "Together these used 6.9 vCPU-hours."]}}